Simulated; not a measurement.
{"formula": "Y2Fe12As7", "space_group": "P-6", "property": "magnetic ground state among collinear orders", "method": {"name": "r²SCAN", "program": "dft", "known_error": "On metals of V to Ni other than oxides and halides in our tests, it told rightly whether a magnet has a net moment or is an antiferromagnet in 82 of 96, made strong magnets' net moments 14% too large on average, and gave moments to 13 of 22 that have no magnetic order. Its competing phases and elements may have used any of our builds. Put on one zero, their energies agreed within 0.13 meV per atom in nine of ten, but about one magnetic run in fifty ended in another state."}, "notes": ["The moments are spins alone, and a site's is that within a sphere whose radius is about 0.4 of its atom's shortest bond.", "A label such as Y1 counts that element's sites, in the structure's order.", "r²SCAN puts the magnetic metals Cr, Fe and Co too low in energy beside many of their compounds, so one that has been made can seem unstable, most of all where that element is among its competing phases.", "Plain r²SCAN's moments in the antiferromagnetic metals that we tested were about right where the measured ones are large, but 1 to 2 μB too high where those are about 2 μB or less. Plain r²SCAN also gives moments, small or large, to many metals that have no magnetic order."], "caution": "Some of these results are doubtful; see the notes after them.", "structure": {"cell": {"a": 9.844, "c": 3.723}, "sites": [["Y", "1a", 0, 0, 0], ["Y", "1d", "1/3", "2/3", 0.5], ["Fe", "3j", 0.1042, 0.3732, 0], ["Fe", "3j", 0.3877, 0.2154, 0], ["Fe", "3k", 0.0511, 0.7542, 0.5], ["Fe", "3k", 0.5258, 0.1194, 0.5], ["As", "1e", "2/3", "1/3", 0], ["As", "3j", 0.0777, 0.6053, 0], ["As", "3k", 0.2395, 0.0404, 0.5]], "relaxed_in": "r²SCAN", "starting_structure": "a guess, made by putting other elements into another crystal's structure, and relaxing or resizing it with learned potentials"}, "values": {"magnetic_order": "antiferromagnetic", "kind_of_order_is_decided_in_this_method": false, "net_moment_μB_per_formula_unit": 0.0, "site_moments_μB": {"Y1": [0.04, -0.04], "Fe1": [2.82, -2.82, 2.75, -2.75, 2.72, -2.72], "Fe2": [2.84, -2.84, 2.67, -2.67], "Fe3": [2.83, -2.83, 2.71, -2.71], "Fe4": [3.11, -3.11, 3.02, -3.02], "As2": [0.04, -0.04, 0.0], "As3": [0.02, -0.02]}, "list_of_orders": [{"order": "the ground state's order (spins opposed in none of the Fe1–Fe3 pairs at 2.62 Å, none of the Fe2–Fe4 pairs at 2.75 Å, none of the Fe1–Fe2 pairs at 2.83 Å and 2/3 of the Fe3–Fe4 pairs at 2.96 Å)", "energy_meV_per_magnetic_atom": -32}, {"order": "spins opposed in none of the Fe1–Fe3 pairs at 2.62 Å, none of the Fe2–Fe4 pairs at 2.75 Å, 2/3 of the Fe1–Fe2 pairs at 2.83 Å and 2/3 of the Fe3–Fe4 pairs at 2.96 Å", "energy_meV_per_magnetic_atom": -24}, {"order": "parallel spins", "energy_meV_per_magnetic_atom": 0}, {"order": "spins opposed in all of the Fe1–Fe3 pairs at 2.62 Å, none of the Fe2–Fe4 pairs at 2.75 Å, all of the Fe1–Fe2 pairs at 2.83 Å and none of the Fe3–Fe4 pairs at 2.96 Å", "energy_meV_per_magnetic_atom": 98}]}, "ground_state": {"method": "r²SCAN", "program": "dft", "energy_above_hull_meV_per_atom": 99}, "notes_on_the_results": {"notes": ["By their coarse meshes of k-points, the list's energies can be several meV off.", "The magnetic order is undecided, since the lowest states are too close to rank with confidence. One of them has a net moment of 11.5 μB per formula unit, and the values are for another. Spins are parallel out to 2.75 Å, and opposed in 2/3 of the Fe3–Fe4 pairs at 2.96 Å and in 2/3 of the Fe2–Fe4 pairs at 2.98 Å.", "This is the lowest state found from 18 collinear starts. The list's distances and energies, per Fe, are from rougher runs with fewer k-points, on the structure relaxed from parallel spins. With the two compared states relaxed and with the full k-points, this state lies 41 meV per Fe below parallel spins. The list leaves out further states, from +14.2 up.", "By our own fit to the orders' energies, the couplings compete. So a non-collinear order, which this search leaves out, is likely to be lower.", "In its magnetic order, a distortion strains the crystal by up to 0.4% and shifts atoms by up to 0.04 Å, which is averaged out in the structure that is given."]}}